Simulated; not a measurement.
{"reaction": "Ru(PhEt)(dmbd) → Ru(dmbd) + PhEt", "what": "Loss of PhEt from (2,3-dimethylbutadiene)(ethylbenzene)ruthenium as a neutral molecule, in the gas", "ligands": {"PhEt": "ethylbenzene", "dmbd": "2,3-dimethylbutadiene"}, "about": "Each species is calculated as one uncharged molecule in vacuum, in its lowest form found, whatever its form in a real solid, liquid or vapour. Molecules are chosen to fill series, and some have never been made.", "series": ["Loss of PhEt from Ru(PhEt)Z (Z neutral) as a neutral molecule, in the gas"], "method": {"program": "The DFT code, in Gaussian basis sets, with all electrons and scalar relativity (X2C).", "structures": "Shapes, conformers and spins were searched with the learned potential OrbMol-v2. The lowest few of each spin were then relaxed in PBE0-D3(BJ), which also gave the harmonic vibrations. That used x2c-TZVPPall on C and H, and the energies' basis on other atoms.", "energies": "Single points on those structures, each with a search for lower electronic states, in x2c-TZVPPall (quadruple zeta from K on) with added diffuse functions, and with no counterpoise correction. Open shells are unrestricted, and so is a singlet where that lowers it. Each species has the spin that is lowest in ωB97M-V, which is the main method. ωB97M(2) is a double hybrid. Its second-order term can fail badly for a partly filled d shell, above all in the first row.", "CCSD(T)": "On restricted Hartree–Fock orbitals, in x2c-TZVPPall, plus MP2's change on going to x2c-QZVPPall with added diffuse functions. Hf to Hg instead have cc-pwCVTZ-PP and cc-pwCVQZ-PP, with core potentials. The valence is correlated, with any shells just under it, and the rest is frozen. It isn't extrapolated to a complete basis.", "thermal_terms": "An ideal gas at 1 bar, of rigid rotors with PBE0-D3(BJ)'s unscaled harmonic vibrations. The entropy of modes under about 100 cm⁻¹ is damped by Grimme's formula. Only one conformer counts, so entropies and free energies of floppy molecules are rough. All the methods share these terms, and the spin–orbit shift.", "charges_and_bond_orders": "Intrinsic charges and spin populations come from the DFT code's own form of intrinsic atomic orbitals, and bond orders are Wiberg–Mayer indices in similar orbitals.", "spin_orbit_coupling": "Its shift is that of self-consistent two-component PBE0, in a triple-zeta basis with spin–orbit core potentials on heavy atoms. A light degenerate radical has its first-order lowering instead, and a free F, Cl or Br atom has its hydride's shift plus that lowering (an atom's from the DFT code's built-in PBE atom)."}, "check_against_measurements": "This reaction counts as unchecked, as the check had too few cases like it. On 25 measured binding enthalpies of neutral ligands (mostly CO on transition metals, and amines and ethers on group 13), ωB97M-V is off by a mean of 13 kJ/mol (12%), and misses the marks that were set beforehand.", "check_of_the_search": "Of 139 random reactions that were searched again, with 2.5 times the effort and other random starts, 0 of 263 species and 2 of 32 saddles came out over 4 kJ/mol lower. The largest fall in a barrier was 41 kJ/mol (13%). The reaction enthalpies moved by a mean of 0.1 kJ/mol (0.04%). That leaves out 1 whose repeat hadn't ended.", "doubts": ["Some of these results are doubtful; see the notes after them."], "products_less_reactants": {"enthalpy_at_298_K_kJ_per_mol": {"ωB97M-V": 305.1, "PBE0-D3(BJ)": 302.4, "r²SCAN-D4": 310.1, "ωB97M(2)": 361.7, "CCSD(T)": 339.3}, "agreement": "The 5 values agree on its sign. They span 59 kJ/mol, or 19% of ωB97M-V's.", "its_parts_kJ_per_mol": {"ωB97M-V electronic energy": 311.9, "spin–orbit shift": -0.5, "PBE0-D3(BJ) zero-point energy": -7.8, "heating to 298 K": 1.5}, "PBE0-D3(BJ)_entropy_at_298_K_J_per_mol_K": 210, "ωB97M-V_Gibbs_energy_at_1_bar_kJ_per_mol": {"298 K": 243, "500 K": 199, "700 K": 157}, "D3(BJ)_dispersion's_part_of_PBE0's_value_kJ_per_mol": 25.3}, "the_broken_bond_in_PBE0-D3(BJ)": {"ligand": "PhEt", "binds": "by 6 of its 6 possible donor atoms", "distances_Å": {"Ru–C": [2.193, 2.197, 2.197, 2.21, 2.216, 2.216]}, "sum_of_those_bonds'_orders": 1.84, "ligand's_intrinsic_charge_e": -0.18, "ligand's_Bader_charge_e": -0.19, "electronic_energy_to_part_the_unrelaxed_fragments_kJ_per_mol": 340, "their_relaxation_afterwards_kJ_per_mol": {"the rest": -17, "the ligand": -12}}, "ceilings_on_the_rate": {"method": "A rough ceiling, as no path was searched: the equilibrium constant, times the rate at which the two products would rejoin if every collision of hard spheres 5 Å across did so, and at most kT/h. A barrier to rejoining, a change of spin or the need to line up makes the real rate lower, perhaps by powers of ten. It's the forward rate alone, in the high-pressure limit, so a small molecule at a reactor's pressure can be far slower, and a surface far faster. The rates aren't checked against measurements, and an error of 10 kJ/mol changes one 8-fold at 300 °C. The methods share their entropies, whose error can be tenfold too, and isn't in the spread.", "200 °C": {"log10_of_the_rate_per_s": {"ωB97M-V": -13.0, "PBE0-D3(BJ)": -12.7, "r²SCAN-D4": -13.5, "ωB97M(2)": -19.2, "CCSD(T)": -16.7}, "spread_across_methods_in_powers_of_ten": 6.5, "in_ωB97M-V": {"set_by": "the products' parting", "ΔH_kJ_per_mol": 303, "log10_of_the_prefactor_of_exp(−ΔH/RT)_per_s": 20.4}}, "300 °C": {"log10_of_the_rate_per_s": {"ωB97M-V": -7.1, "PBE0-D3(BJ)": -6.9, "r²SCAN-D4": -7.6, "ωB97M(2)": -12.3, "CCSD(T)": -10.2}, "spread_across_methods_in_powers_of_ten": 5.4, "in_ωB97M-V": {"set_by": "the products' parting", "ΔH_kJ_per_mol": 301, "log10_of_the_prefactor_of_exp(−ΔH/RT)_per_s": 20.3}}, "400 °C": {"log10_of_the_rate_per_s": {"ωB97M-V": -3.0, "PBE0-D3(BJ)": -2.8, "r²SCAN-D4": -3.4, "ωB97M(2)": -7.4, "CCSD(T)": -5.7}, "spread_across_methods_in_powers_of_ten": 4.6, "in_ωB97M-V": {"set_by": "the products' parting", "ΔH_kJ_per_mol": 299, "log10_of_the_prefactor_of_exp(−ΔH/RT)_per_s": 20.2}}}, "species": [{"species": "Ru(PhEt)(dmbd)", "name": "(2,3-dimethylbutadiene)(ethylbenzene)ruthenium", "formula": "C14H20Ru", "spin": "singlet", "spins_tried": ["singlet", "triplet"], "starts_relaxed": {"by the learned potential": 42, "by DFT, until clearly higher": 4}, "in_PBE0-D3(BJ)": {"bonds_to_the_centre": [{"ligand": "PhEt", "count": 1, "binds": "by 6 of its 6 possible donor atoms", "distances_Å": {"Ru–C": [2.193, 2.197, 2.197, 2.21, 2.216, 2.216]}, "sum_of_those_bonds'_orders": 1.84, "ligand's_intrinsic_charge_e": -0.18}, {"ligand": "dmbd", "count": 1, "binds": "by 4 of its 4 possible donor atoms", "distances_Å": {"Ru–C": [2.128, 2.128, 2.138, 2.138]}, "sum_of_those_bonds'_orders": 1.97, "ligand's_intrinsic_charge_e": -0.42}], "angles_degrees": {"PhEt–Ru–dmbd": [173]}, "centre's_charge_e": {"intrinsic": 0.6, "Bader": 0.64}, "dipole_moment_D": 2.21, "highest_filled_level_eV": -5.25, "orbital_gap_eV": 4.97, "zero_point_energy_kJ_per_mol": 795.0, "entropy_at_298_K_J_per_mol_K": 509, "strongest_harmonic_infrared_bands_[cm⁻¹,km/mol]": [[3037, 79], [3050, 42], [3108, 64], [3128, 77], [3186, 35]], "atoms_Å": "Ru 0.000 0.000 0.000; C 3.098 0.993 -3.340; C 2.457 1.198 -1.973; C 1.328 0.245 -1.729; C 0.007 0.562 -2.144; C -1.054 -0.332 -1.899; C -0.823 -1.590 -1.296; C 0.501 -1.926 -0.931; C 1.569 -1.039 -1.172; H 3.917 1.696 -3.499; H 3.496 -0.019 -3.437; H 2.367 1.138 -4.139; H 3.206 1.070 -1.188; H 2.083 2.221 -1.886; H -0.198 1.536 -2.570; H -2.066 -0.030 -2.131; H -1.642 -2.264 -1.090; H 0.692 -2.858 -0.416; H 2.569 -1.301 -0.849; C -1.419 1.241 1.009; C -0.093 1.736 1.227; C 0.313 3.116 0.812; C 0.816 0.794 1.798; C 2.263 1.095 2.035; C 0.259 -0.498 2.063; H -2.072 1.873 0.414; H -1.940 0.700 1.793; H -0.338 3.475 0.013; H 1.344 3.168 0.462; H 0.213 3.811 1.651; H 2.401 1.544 3.024; H 2.680 1.784 1.301; H 2.847 0.174 2.012; H -0.692 -0.594 2.576; H 0.969 -1.279 2.322"}}, {"species": "Ru(dmbd)", "name": "(2,3-dimethylbutadiene)ruthenium", "formula": "C6H10Ru", "spin": "singlet", "spins_tried": ["singlet", "triplet", "quintet"], "starts_relaxed": {"by the learned potential": 54, "by DFT, until clearly higher": 3}, "in_PBE0-D3(BJ)": {"bonds_to_the_centre": [{"ligand": "dmbd", "count": 1, "binds": "by 4 of its 4 possible donor atoms", "distances_Å": {"Ru–C": [2.041, 2.041, 2.051, 2.051]}, "sum_of_those_bonds'_orders": 2.74, "ligand's_intrinsic_charge_e": -0.26}], "centre's_charge_e": {"intrinsic": 0.26, "Bader": 0.34}, "dipole_moment_D": 1.89, "highest_filled_level_eV": -4.66, "orbital_gap_eV": 3.28, "zero_point_energy_kJ_per_mol": 374.4, "entropy_at_298_K_J_per_mol_K": 368, "strongest_harmonic_infrared_bands_[cm⁻¹,km/mol]": [[957, 31], [986, 45], [3033, 67], [3078, 69], [3143, 55]], "atoms_Å": "Ru 0.000 0.000 0.000; C 0.441 2.003 -0.048; C 0.205 1.559 1.301; C 1.249 1.686 2.366; C -1.047 0.879 1.516; C -1.409 0.242 2.821; C -1.880 0.742 0.349; H 1.461 2.318 -0.267; H -0.300 2.587 -0.590; H 1.082 2.593 2.957; H 1.260 0.841 3.055; H 2.240 1.771 1.917; H -1.915 0.965 3.470; H -0.544 -0.138 3.364; H -2.101 -0.586 2.660; H -2.716 0.050 0.448; H -2.120 1.598 -0.279"}}, {"species": "PhEt", "name": "ethylbenzene", "formula": "C8H10", "smiles": "CCc1ccccc1", "spin": "singlet"}], "notes_on_the_results": {"doubts": ["ωB97M-V's reaction energy is 34 kJ/mol below CCSD(T)'s 346 (both electronic), so the main value is unsure.", "The reaction energy by ωB97M(2) lies 52 kJ/mol outside the range of ωB97M-V, PBE0-D3(BJ) and r²SCAN-D4. Either side may be wrong, as where one determinant describes a species badly."]}, "run_times": ["search over shapes, conformers and spins, with the learned potential OrbMol-v2, 3 runs (17 to 35 atoms): 34 to 312 s each on 4 vCPUs (AMD EPYC).", "PBE0-D3(BJ) relaxations and vibrations, in the DFT code (35 atoms): 560 s on 16 vCPUs (AMD EPYC).", "single points in four functionals, with PBE0's charges and bond orders, in the DFT code (35 atoms): 298 s on 16 vCPUs (AMD EPYC).", "PBE0-D3(BJ) relaxations and vibrations, in the DFT code, 2 runs (17 to 18 atoms): 66 to 340 s each on 8 vCPUs (AMD EPYC).", "single points in four functionals, with PBE0's charges and bond orders, in the DFT code, 2 runs (17 to 18 atoms): 55 to 716 s each on 8 vCPUs (AMD EPYC).", "PBE0 single points without and with spin–orbit coupling, in the DFT code (35 atoms): 31 s on 16 vCPUs (AMD EPYC).", "CCSD(T) in a triple-zeta basis, and MP2 in a quadruple-zeta one, in the DFT code (35 atoms): 163 s on one H200.", "PBE0 single points without and with spin–orbit coupling, in the DFT code, 2 runs (17 to 18 atoms): 8 to 53 s each on 4 vCPUs (AMD EPYC).", "CCSD(T) in a triple-zeta basis, and MP2 in a quadruple-zeta one, in the DFT code, 2 runs (17 to 18 atoms): 154 to 284 s each on 16 vCPUs (AMD EPYC).", "PBE0-D3(BJ) single points of the two unrelaxed fragments, in the DFT code (17 atoms): 45 s on 8 vCPUs (AMD EPYC)."]}